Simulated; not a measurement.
{"series": "The coherent twin boundary on (1 1 1) in zinc-blende GaSb, by free carriers", "what_changes": "the free carriers", "about": "These values are gathered from the members' own records, and the series may have further members that aren't given here. A pair of members is compared in the methods that have both. The methods disagree on it if two put it in opposite orders, each by more than any stated margin, and it's otherwise too close to tell if one is within that margin. Signs are counted likewise. A percentage is null where the mean size is within the margin. Agreement between methods doesn't show that they're right.", "quantities": [{"quantity": "the fault's energy, in mJ/m²", "methods_and_checks": [{"for": ["10×10²⁰ free electrons per cm³", "2×10²⁰ free electrons per cm³", "2×10²⁰ free holes per cm³", "10×10²⁰ free holes per cm³"], "about": "r²SCAN relaxed a member in the DFT code, with plane waves and PAW, and any other functional is a single point on that structure, scaled to its own volume but for HSE06 and TASK. The carriers have a uniform background of opposite charge in place of dopants, in the neutral crystal's lattice. The smearing weakens their binding, and a deep level can draw only on the carriers of this short cell. Against measured intrinsic, I2 and single Shockley faults in 20 semiconductors, the median error was 10% (6 mJ/m²) in r²SCAN, 11% in HSE06, 18% in PBEsol and 29% in LDA. r²SCAN missed by a factor of 1.7 to 4.6 in ZnO, where it was low, and in GaN, InN, BeO, ZnS and ZnSe, where it was high. Other stackings' energies weren't checked. The effect of strain or of carriers hasn't been checked against measurements."}, {"for": ["none"], "about": "r²SCAN relaxed a member in the DFT code, with plane waves and PAW, and any other functional is a single point on that structure, scaled to its own volume but for HSE06 and TASK. Against measured intrinsic, I2 and single Shockley faults in 20 semiconductors, the median error was 10% (6 mJ/m²) in r²SCAN, 11% in HSE06, 18% in PBEsol and 29% in LDA. r²SCAN missed by a factor of 1.7 to 4.6 in ZnO, where it was low, and in GaN, InN, BeO, ZnS and ZnSe, where it was high. Other stackings' energies weren't checked."}], "members": [{"member": "10×10²⁰ free electrons per cm³", "note": "In HSE06 the DFT code warned of excitonic_instability. That is a numerical caution on a cell with little or no gap, and not a finding.", "r2SCAN": 16.5, "HSE06": 13.3, "PBEsol": 14.5, "LDA": 12.9}, {"member": "2×10²⁰ free electrons per cm³", "note": "In HSE06 the DFT code warned of excitonic_instability. That is a numerical caution on a cell with little or no gap, and not a finding.", "r2SCAN": 24.2, "HSE06": 21.5, "PBEsol": 22.5, "LDA": 22.8}, {"member": "none", "r2SCAN": 22.8, "HSE06": 20.4, "PBEsol": 21.0, "LDA": 21.7}, {"member": "2×10²⁰ free holes per cm³", "note": "In HSE06 the DFT code warned of excitonic_instability. That is a numerical caution on a cell with little or no gap, and not a finding.", "r2SCAN": 22.7, "HSE06": 19.6, "PBEsol": 20.9, "LDA": 21.6}, {"member": "10×10²⁰ free holes per cm³", "note": "In HSE06 the DFT code warned of excitonic_instability. That is a numerical caution on a cell with little or no gap, and not a finding.", "r2SCAN": 22.4, "HSE06": 19.1, "PBEsol": 20.6, "LDA": 21.4}], "agreement": {"margin": 2.0, "all methods": {"on_each_member's_sign": {"agree": 5, "disagree": 0}, "on_each_pair's_order": {"agree": 4, "disagree": 0, "too_close_to_tell": 6}}, "HSE06 against r2SCAN": {"on_each_member's_sign": {"agree": 5, "disagree": 0}, "on_each_pair's_order": {"agree": 4, "disagree": 0, "too_close_to_tell": 6}, "mean_difference": -2.94, "mean_absolute_difference_as_percent_of_the_mean_size": 13.5, "mean_absolute_difference_in_changes_between_members_as_percent_of_their_mean_size": 14.6}, "PBEsol against r2SCAN": {"on_each_member's_sign": {"agree": 5, "disagree": 0}, "on_each_pair's_order": {"agree": 4, "disagree": 0, "too_close_to_tell": 6}, "mean_difference": -1.82, "mean_absolute_difference_as_percent_of_the_mean_size": 8.4, "mean_absolute_difference_in_changes_between_members_as_percent_of_their_mean_size": 3.8}, "LDA against r2SCAN": {"on_each_member's_sign": {"agree": 5, "disagree": 0}, "on_each_pair's_order": {"agree": 4, "disagree": 0, "too_close_to_tell": 6}, "mean_difference": -1.64, "mean_absolute_difference_as_percent_of_the_mean_size": 7.6, "mean_absolute_difference_in_changes_between_members_as_percent_of_their_mean_size": 34.8}}}]}